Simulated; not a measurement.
{"film": "amorphous SiO₂ with one OH group to six Si", "guest": "Sr", "charge": "+2", "method": "Plane-wave PAW DFT in our DFT code, at Γ, in fixed periodic cells with one added atom of the guest. Many starts were proposed by a learned potential, and r²SCAN found every structure here, with a cutoff of 330 eV, coarse grids and a held total spin. Energies are single points at those structures, with a free spin and the program's search for lower electronic states, in r²SCAN, r²SCAN+rVV10 and PBEsol at 570 eV, and in HSE06 and DD-PBE0 at 510 eV. (The cutoffs are smooth, and the program's warnings quote their upper ends, 10% higher.) Another method may prefer another site, spin or path than r²SCAN's. DD-PBE0 is PBE0 with 1/ε∞ of exact exchange, here 0.47. A full shell with a wide gap was tested for a magnetic state only in r²SCAN. There is no spin–orbit coupling, and no thermal or zero-point term. A cell's highest filled and lowest empty Kohn–Sham levels are given where they lie at the guest, shifted for its images, which can put them outside the gap.", "cells": "The film is modelled by 5 periodic cells, with no surface, which were chosen from 12 for a low energy and a wide gap. Each was built from chosen groups, with no dangling bond, by Wooten, Winer and Weaire's bond switching on our own rough springs, at a chosen 2.15 g/cm³, so its chemistry is assumed, and a deposited film has more defects. The learned potential PET-MAD-S 1.6 then relaxed each, with or without a brief anneal, and kept whichever of 60 or more local disturbances lowered it, and r²SCAN+rVV10 relaxed it to zero stress. This record uses 3 of them.", "check_against_measurements": "This film and charge haven't been checked. In the method's main check, which it missed, singly charged ions' barriers in SiO₂ and As₂Se₃ were about a quarter too low. Six looser comparisons were from 56% too low to 31% too high, and four disputed or doubtful measurements were missed by factors of 2 to 9.", "known_errors": "Cells' barriers scatter by a median 21% of their mean. A missed chain leaves a barrier too high, and a missed site too low. Searched twice as hard from another seed, 11 barriers under 2.8 eV moved by a mean of 7% (37% at worst). Higher ones are usually too high: 11 moved by a mean of 12% (39% at worst), mostly downwards. The RPA, at r²SCAN's structures, differed from 113 full shells' barriers by a mean of 4%, and VASP's r²SCAN from 14 barriers by 1%. In cells four times as large, 9 barriers at charge +1 moved by a mean of 1.4%, and 3 other saddles weren't found again. Real films have rarer and deeper traps, and other defects, than a few small cells do.", "film_alone": {"atoms_in_a_cell": {"Si": 36, "O": 75, "H": 6}, "density_g_per_cm3": 2.2, "r²SCAN_permittivity_at_Γ_as_a_median_of_three_cells": {"static": 3.94, "optical": 2.13}, "gap_at_Γ_eV": {"r²SCAN": 6.36, "r²SCAN+rVV10": 6.23, "PBEsol": 5.64, "HSE06": 7.5, "DD-PBE0": 10.59}}, "definitions": "A cell's barrier is the highest top on the lowest chain of hops found that takes the guest from its lowest site to a site at least 10 Å away, and counts from the lowest site. The search, in r²SCAN, pulled the guest from the low sites in many directions, ran elastic bands between some of them, converged the saddles that mattered, and relaxed to both sides of each. The other methods were run only at the first site and r²SCAN's one or two highest tops, so they can miss their own highest. It's that atom's own barrier, with no field and no other defect. The charge is the whole cell's, and the barrier has no correction for its images. The film's strain energy is that of its atoms as they stand, with the guest taken away, over the untouched film. Its lasting change compares the last site with the first, each emptied and relaxed. Two of the film's atoms count as bonded up to 0.33 Å over their covalent radii's sum, unless both are Si, Ge, B or P and they share two or more N, O or C neighbours. A bond is listed as broken or made only if their distance also changes by over 0.5 Å, and a metal's contacts with metals, Si or Ge aren't listed.", "this_charge's_mean_energy_over_the_stablest_at_mid-gap_eV": {"r²SCAN": 0.0, "HSE06": 0.0}, "mean_barrier_eV": {"r²SCAN": 1.44, "r²SCAN+rVV10": 1.45, "PBEsol": 1.4, "HSE06": 1.43, "DD-PBE0": 1.53}, "methods_spread_percent_of_r²SCAN's": 9, "methods_agree_on_the_cells'_order": false, "rates": {"about": "log₁₀ of the rate a second of such a move, from each method's mean barrier, with an assumed prefactor of 10¹³ a second, no field, and the film and the charge unchanged. An error of 0.2 eV is 1.5 powers of ten at 400 °C.", "100 °C": {"r²SCAN": -6.4, "r²SCAN+rVV10": -6.6, "PBEsol": -5.9, "HSE06": -6.3, "DD-PBE0": -7.7, "r²SCAN's_slowest_and_fastest_cells": [-9.4, -1.3]}, "400 °C": {"r²SCAN": 2.2, "r²SCAN+rVV10": 2.1, "PBEsol": 2.5, "HSE06": 2.3, "DD-PBE0": 1.5, "r²SCAN's_slowest_and_fastest_cells": [0.6, 5.1]}}, "by_cell": {"cell 1": {"search": "245 pulls and 11 bands met 77 sites and 28 converged saddles, in 10,030 force calls, of which the last 3,676 gained little or nothing.", "barrier_eV": {"r²SCAN": 1.6, "r²SCAN+rVV10": 1.66, "PBEsol": 1.61, "HSE06": 1.53, "DD-PBE0": 1.72}, "r²SCAN": {"lowest_site": {"film's_bonds_changed": "none", "neighbours_Å": "O 2.47, O 2.55, O 2.61, O 2.62, O 2.62, O 2.66, O 2.67, O 2.83, O 2.96", "guest's_Bader_charge_e": 1.71, "cell's_moment_μB": 0, "film's_strain_energy_eV": 1.72, "atoms_within_3.6_Å_of_the_guest_xyz": "O 1.17 -1.79 -1.24; O 1.39 0.83 1.97; O -0.38 2.36 1.05; O 1.28 -1.66 1.56; O -2.59 -0.41 -0.16; O 2.27 0.91 -1.04; O -1.60 -0.21 2.13; O 0.11 1.91 -2.09; O -1.28 -2.37 -1.22; H 2.09 -2.03 -1.44; Si 0.62 2.22 2.33; Si -2.58 -1.43 -1.45; Si 1.92 -0.56 2.61; Si -3.04 -0.49 1.41; Si 0.09 -2.76 -2.01; Si 1.74 1.86 -2.28; H -1.64 -0.03 3.08; O -2.29 -0.51 -2.72"}, "highest_top": {"distance_from_the_lowest_site_Å": 8.9, "film's_bonds_changed_since_then": "none", "neighbours_Å": "O 2.59, O 2.63, O 2.68, O 2.76", "guest's_Bader_charge_e": 1.8, "cell's_moment_μB": 0, "lowest_empty_level": {"over_the_film's_valence_edge_eV": 3.79, "share_on_the_guest": 0.41}, "film's_strain_energy_eV": 1.18, "atoms_within_3.6_Å_of_the_guest_xyz": "O -2.33 -1.11 -0.16; O -1.41 -0.13 -2.21; O 1.20 -0.76 2.27; O -1.25 -1.35 2.06; Si 0.17 -2.04 2.49; Si -2.59 -1.21 -1.77; Si -2.75 -1.45 1.40; O 0.55 -3.09 1.33"}, "hops": [{"top_eV": 0.46, "top_is": "the highest point of a pull or a band, as no saddle converged", "neighbours_at_the_top_Å": "O 2.43, O 2.51, O 2.54, O 2.58, O 2.62, O 2.70, O 2.80", "next_site_eV": 0.27, "neighbours_there_Å": "O 2.45, O 2.53, O 2.59, O 2.65, O 2.66, O 2.72, O 2.83, O 3.13", "guest_moves_Å": 0.5, "film's_largest_move_Å": 2.7}, {"top_eV": 1.12, "neighbours_at_the_top_Å": "O 2.43, O 2.44, O 2.61, O 2.65, O 2.74, O 2.92", "next_site_eV": 0.14, "neighbours_there_Å": "O 2.55, O 2.56, O 2.62, O 2.72, O 3.00, O 3.03, O 3.21", "guest_moves_Å": 5.7, "film's_largest_move_Å": 2.9, "lesser_sites_passed": 4}, {"top_eV": 1.24, "neighbours_at_the_top_Å": "O 2.46, O 2.54, O 2.79, O 2.89, O 2.95", "next_site_eV": 1.04, "neighbours_there_Å": "O 2.55, O 2.72, O 2.73, O 2.94, O 2.99, O 3.02, O 3.09", "guest_moves_Å": 4.7, "film's_largest_move_Å": 1.6, "lesser_sites_passed": 2}, {"top_eV": 1.6, "neighbours_at_the_top_Å": "O 2.59, O 2.63, O 2.68, O 2.76", "next_site_eV": 1.28, "neighbours_there_Å": "O 2.68, O 2.72, O 2.75, O 2.87, O 2.94, O 2.97", "guest_moves_Å": 4.9, "film's_largest_move_Å": 1.2, "lesser_sites_passed": 3}], "film's_bonds_changed_at_the_end": "none", "lasting_change_in_the_film_eV": -0.38}}, "cell 2": {"search": "172 pulls and 5 bands met 62 sites and 26 converged saddles, in 5,763 force calls, of which the last 3,615 gained little or nothing.", "barrier_eV": {"r²SCAN": 1.06, "r²SCAN+rVV10": 1.06, "PBEsol": 1.07, "HSE06": 1.09, "DD-PBE0": 1.16}, "r²SCAN": {"lowest_site": {"film's_bonds_changed": "none", "neighbours_Å": "O 2.55, O 2.61, O 2.63, O 2.64, O 2.72, O 2.82", "guest's_Bader_charge_e": 1.77, "cell's_moment_μB": 0, "film's_strain_energy_eV": 1.3, "atoms_within_3.6_Å_of_the_guest_xyz": "O 1.00 -0.38 -2.32; O -1.94 -1.35 -1.12; O -0.04 -1.09 2.40; O -1.62 1.81 -1.03; O 0.45 -2.66 0.40; H 0.19 -0.10 -2.79; O -1.26 2.10 1.40; H -2.46 -1.99 -0.63; Si 0.18 -2.71 2.02; O -1.58 0.25 -3.06; Si -2.28 2.66 0.23"}, "highest_top": {"distance_from_the_lowest_site_Å": 9.5, "film's_bonds_changed_since_then": "none", "neighbours_Å": "O 2.39, O 2.50, O 2.87, O 3.00", "guest's_Bader_charge_e": 1.79, "cell's_moment_μB": 0, "film's_strain_energy_eV": 1.23, "atoms_within_3.6_Å_of_the_guest_xyz": "O 1.30 1.46 -1.38; O -0.55 0.53 2.39; O 1.69 -0.52 2.26; H 2.25 1.57 -1.20; O -2.23 1.73 1.03; O 3.33 0.07 0.33; O -0.63 1.39 -3.03; Si 0.63 -0.01 3.42; O 0.69 -1.60 -3.01; Si -2.02 1.25 2.58; Si 0.96 1.71 -3.00"}, "hops": [{"top_eV": 0.99, "neighbours_at_the_top_Å": "O 2.50, O 2.50, O 2.65, O 3.06, O 3.17", "next_site_eV": 0.47, "neighbours_there_Å": "O 2.67, O 2.73, O 2.75, O 2.78, O 2.78, O 2.88, O 2.94", "guest_moves_Å": 3.9, "film's_largest_move_Å": 1.5, "lesser_sites_passed": 1}, {"top_eV": 0.79, "top_is": "the highest point of a pull or a band, as no saddle converged", "neighbours_at_the_top_Å": "O 2.54, O 2.60, O 2.62, O 2.69, O 2.79, O 3.20", "next_site_eV": 0.22, "neighbours_there_Å": "O 2.54, O 2.55, O 2.56, O 2.61, O 2.67, O 2.80, O 3.00", "guest_moves_Å": 3.0, "film's_largest_move_Å": 1.6}, {"top_eV": 0.99, "neighbours_at_the_top_Å": "O 2.43, O 2.48, O 2.57, O 2.66", "next_site_eV": 0.53, "neighbours_there_Å": "O 2.59, O 2.64, O 2.69, O 2.79, O 2.80, O 2.81, O 2.96", "guest_moves_Å": 3.0, "film's_largest_move_Å": 0.6, "lesser_sites_passed": 1}, {"top_eV": 1.06, "neighbours_at_the_top_Å": "O 2.39, O 2.50, O 2.87, O 3.00", "next_site_eV": 0.93, "neighbours_there_Å": "O 2.43, O 2.59, O 2.64, O 2.86, O 3.13", "guest_moves_Å": 3.0, "film's_largest_move_Å": 2.1}], "film's_bonds_changed_at_the_end": "none", "lasting_change_in_the_film_eV": -0.12}}, "cell 3": {"search": "228 pulls and 7 bands met 55 sites and 16 converged saddles, in 6,950 force calls, of which the last 3,742 gained little or nothing.", "barrier_eV": {"r²SCAN": 1.66, "r²SCAN+rVV10": 1.64, "PBEsol": 1.52, "HSE06": 1.68, "DD-PBE0": 1.7}, "r²SCAN": {"lowest_site": {"film's_bonds_changed": "none", "neighbours_Å": "O 2.51, O 2.57, O 2.64, O 2.74, O 2.81, O 2.89", "guest's_Bader_charge_e": 1.76, "cell's_moment_μB": 0, "film's_strain_energy_eV": 1.23, "atoms_within_3.6_Å_of_the_guest_xyz": "O 1.96 -1.22 0.97; O -0.98 -2.30 -0.60; O -0.99 -1.66 1.79; O -1.65 2.14 0.47; O 0.20 2.57 -1.12; O 2.78 0.69 -0.39; H -0.59 -2.89 -1.27; O -2.86 0.65 -1.32; Si -0.43 3.22 0.25; H 2.07 -2.04 1.48; Si -1.50 -2.92 0.84; O 0.57 3.01 1.51; Si 3.40 -0.51 0.56"}, "highest_top": {"distance_from_the_lowest_site_Å": 6.1, "film's_bonds_changed_since_then": "none", "neighbours_Å": "O 2.37, O 2.40, O 2.58, O 2.67, O 3.03, O 3.09, O 3.16", "guest's_Bader_charge_e": 1.72, "cell's_moment_μB": 0, "film's_strain_energy_eV": 1.65, "atoms_within_3.6_Å_of_the_guest_xyz": "O -0.04 -1.61 -1.73; O 0.10 2.40 -0.18; O 1.40 -1.04 1.90; O 1.53 1.44 1.65; Si 1.16 0.33 2.78; O 0.63 -2.94 0.36; O -0.46 0.38 3.03; O 2.40 0.85 -1.87; Si -1.50 -1.34 -2.49; O -1.49 0.24 -2.86; Si 1.33 2.85 0.85; O -2.62 -1.48 -1.31; Si 0.66 -3.07 -1.27; O -2.51 2.30 0.31; Si -1.37 3.11 -0.52; Si 1.14 -2.67 1.90; H 2.16 1.74 -2.19"}, "hops": [{"top_eV": 1.01, "neighbours_at_the_top_Å": "O 2.42, O 2.50, O 2.55, O 2.67, O 3.09", "next_site_eV": 0.22, "neighbours_there_Å": "O 2.51, O 2.52, O 2.62, O 2.72, O 2.75, O 2.78, O 2.95", "guest_moves_Å": 3.7, "film's_largest_move_Å": 2.1, "lesser_sites_passed": 1}, {"top_eV": 1.37, "neighbours_at_the_top_Å": "O 2.36, O 2.38, O 2.44, O 2.64, O 3.02", "next_site_eV": 0.89, "neighbours_there_Å": "O 2.44, O 2.45, O 2.59, O 2.63, O 2.64, O 2.83, O 3.07", "guest_moves_Å": 3.6, "film's_largest_move_Å": 1.4}, {"top_eV": 1.66, "neighbours_at_the_top_Å": "O 2.37, O 2.40, O 2.58, O 2.67, O 3.03, O 3.09, O 3.16", "next_site_eV": 0.55, "neighbours_there_Å": "O 2.54, O 2.59, O 2.72, O 2.78, O 2.83, O 2.88, O 3.02", "guest_moves_Å": 4.8, "film's_largest_move_Å": 1.1, "lesser_sites_passed": 1}, {"top_eV": 1.15, "neighbours_at_the_top_Å": "O 2.50, O 2.61, O 2.74, O 2.81, O 2.92, O 3.09", "next_site_eV": 0.23, "neighbours_there_Å": "O 2.52, O 2.53, O 2.60, O 2.74, O 2.92, O 2.94", "guest_moves_Å": 4.5, "film's_largest_move_Å": 1.0}], "film's_bonds_changed_at_the_end": "none", "lasting_change_in_the_film_eV": 0.0}}}, "run_times": ["further relaxations at one charge, in r²SCAN at the searches' cutoff, in our DFT code, 3 runs (118 atoms): 46 to 63 s each on one H100.", "a stretch of the search for hops, in r²SCAN at the searches' cutoff, in our DFT code, 3 runs (118 atoms): 575 to 994 s each on one H100.", "single points in r²SCAN, with the search for lower states, in our DFT code, 11 runs (117 to 118 atoms): 70 to 337 s each on 8 vCPUs (AMD EPYC 9755).", "single points in r²SCAN, then r²SCAN+rVV10, then PBEsol, with the search for lower states, in our DFT code, 7 runs (118 atoms): 79 to 136 s each on 8 vCPUs (AMD EPYC 9755).", "single points in HSE06, then DD-PBE0, with the search for lower states, in our DFT code, 7 runs (118 atoms): 15 to 26 s each on one H100.", "relaxations of the film with the guest taken out, in r²SCAN at the searches' cutoff, in our DFT code, 3 runs (117 atoms): 194 to 252 s each on 4 vCPUs (AMD EPYC 9755)."]}